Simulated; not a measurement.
{"formula": "BaAuCrTe3", "space_group": "P2_1/m", "property": "magnetic ground state among collinear orders", "method": {"name": "r²SCAN+rVV10", "program": "dft", "known_error": "On insulators without a U in our tests, it told rightly whether a magnet has a net moment or is an antiferromagnet in 124 of 135, missed measured ordered moments by 0.4 μB on average, and gave an order to 9 of 22 that really have none. Its competing phases and elements may have used any of our builds. Put on one zero, their energies agreed within 0.13 meV per atom in nine of ten, but about one magnetic run in fifty ended in another state."}, "notes": ["The moments are spins alone, and a site's is that within a sphere whose radius is about 0.4 of its atom's shortest bond.", "A label such as Te1 counts that element's sites, in the structure's order.", "The values with spin–orbit coupling rest on a further run, with no atom moved and the spins started along c. All the others leave it out."], "caution": "Some of these results are doubtful; see the notes after them.", "structure": {"cell": {"a": 8.32, "b": 4.314, "c": 9.937, "beta": 104.52}, "sites": [["Ba", "2e", 0.2059, 0.25, 0.2767], ["Au", "2e", 0.0689, 0.25, 0.5876], ["Cr", "2e", 0.6671, 0.25, 0.147], ["Te", "2e", 0.1197, 0.25, 0.8751], ["Te", "2e", 0.5507, 0.25, 0.8644], ["Te", "2e", 0.7158, 0.25, 0.4375]], "relaxed_in": "r²SCAN+rVV10", "starting_structure": "a calculated one from the Open Quantum Materials Database"}, "values": {"magnetic_order": "antiferromagnetic", "kind_of_order_is_decided_in_this_method": false, "net_moment_μB_per_formula_unit": 0.0, "site_moments_μB": {"Cr": [3.23, -3.23], "Te1": [0.09, -0.09], "Te2": [0.16, -0.16], "Te3": [0.04, -0.04]}, "with_spin_orbit": {"sizes_of_spin_moments_μB": {"Cr": 3.24, "Te": {"from": 0.04, "to": 0.16}}}, "without_it_on_the_same_k_points": {"sizes_of_spin_moments_μB": {"Cr": 3.23, "Te": {"from": 0.04, "to": 0.16}}}, "list_of_orders": [{"order": "the ground state's order (spins opposed in none of the Cr–Cr pairs at 4.10 Å, all at 7.21 Å and all at 8.07 Å)", "energy_meV_per_magnetic_atom": -4.0}, {"order": "spins opposed in none of the Cr–Cr pairs at 4.10 Å, none at 7.21 Å and all at 8.07 Å", "energy_meV_per_magnetic_atom": -1.5}, {"order": "spins opposed in none of the Cr–Cr pairs at 4.10 Å, all at 7.21 Å and none at 8.07 Å", "energy_meV_per_magnetic_atom": -1.3}, {"order": "parallel spins", "energy_meV_per_magnetic_atom": 0}, {"order": "spins opposed in all of the Cr–Cr pairs at 4.10 Å, none at 7.21 Å and all at 8.07 Å", "energy_meV_per_magnetic_atom": 31}]}, "ground_state": {"method": "r²SCAN+rVV10", "program": "dft", "energy_above_hull_meV_per_atom": 58}, "notes_on_the_results": {"notes": ["By their coarse meshes of k-points, the list's energies can be several meV off.", "The magnetic order is undecided, since the lowest states are too close to rank with confidence. One of them has a net moment of 3.0 μB per formula unit, and the values are for another. Spins are parallel out to 4.31 Å, and opposed in all of the Cr–Cr pairs at 7.21 Å and in none at 7.35 Å. The spins form (100) layers 2.7 to 5.4 Å apart, two up and two down.", "This is the lowest state found from ten collinear starts. The list's distances and energies, per Cr, are from rougher runs with fewer k-points, on the structure relaxed from parallel spins. With the full k-points, and relaxed only where that promised a gain, this state lies 3.9 meV per Cr below parallel spins. Relaxing this order promised next to no gain, so its structure is the one to which the parallel start relaxed. The list leaves out further states, from +13.6 up.", "Calculated moments can open a gap as narrow as this crystal's in one that is really a metal, as r²SCAN's do in TaSe₂, though a real gap may also be wider."]}}